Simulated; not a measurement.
{"formula": "Mg5PdCu4", "space_group": "P4/mmm", "property": "relaxed structure and formation energy", "method": {"name": "r²SCAN", "program": "dft", "known_error": "On alloys and other crystals with few anions or none in our tests, it missed measured formation enthalpies by 0.05 eV per atom and volumes by 1.5% on average. Its competing phases and elements may have used any of our builds. Put on one zero, their energies agreed within 0.13 meV per atom in nine of ten, but about one magnetic run in fifty ended in another state."}, "notes": ["A learned potential took the relaxation's first steps, and DFT finished it. No distortion of lower symmetry was looked for, except any that an order of spins or orbitals brings, so the crystal may be unstable against one.", "The hull is built from a list of measured and predicted phases of these elements, in the same method. Most of those were relaxed by a learned potential and then loosely by DFT, which in a few left the potential's cell as it was.", "In our tests the cohesive energies of 22 transition metals missed by 0.4 eV per atom on average, and a compound carries its elements' errors in proportion.", "The states at the Fermi level are averaged over about 0.1 eV.", "A label such as Mg1 counts that element's sites, in the structure's order.", "The formation energy is relative to hcp Mg, fcc Pd (ferromagnetic in r²SCAN, unlike the real metal; the moments lower that metal by about 10 meV per Pd atom) and fcc Cu.", "Our list of phases has no other structure of this formula, so none was compared."], "values": {"formation_energy_eV_per_atom": -0.192, "energy_above_hull_meV_per_atom": 52, "cohesive_energy_eV_per_atom": 3.01, "band_gap_eV": 0.0, "states_at_fermi_level_per_eV_per_atom": 0.31, "unenhanced_sommerfeld_coefficient_mJ_per_K2_per_mol_of_atoms": 0.72, "density_g_per_cm3": 5.23, "volume_Å3_per_atom": 15.31, "magnetic_order": "none", "dimensions_of_bonding": 3, "is_polar": false, "nearest_neighbours_Å": {"Mg–Cu": 2.7, "Mg–Pd": 2.72}, "neighbours": {"Mg1": "8 Cu at 2.70 Å and 6 Mg (2 at 3.10 and 4 at 3.13 Å)", "Mg2": "8 Cu (4 at 2.70 and 4 at 2.71 Å) and 6 Mg (1 at 3.10, 1 at 3.12 and 4 at 3.13 Å)", "Mg3": "4 Cu at 2.72 Å, 4 Pd at 2.72 Å and 6 Mg (1 at 3.12, 4 at 3.13 and 1 at 3.15 Å)", "Pd": "8 Mg at 2.72 Å, 4 Pd at 3.13 Å and 2 Cu at 3.15 Å", "Cu1": "8 Mg (4 at 2.70 and 4 at 2.71 Å) and 6 Cu (2 at 3.10 and 4 at 3.13 Å)", "Cu2": "8 Mg (4 at 2.70 and 4 at 2.72 Å), 5 Cu (1 at 3.10 and 4 at 3.13 Å) and 1 Pd at 3.15 Å"}, "lowest_mixture_of_other_formulas": [{"formula": "MgCu2", "space_group": "Fd-3m", "share_of_atoms": 0.544, "formation_energy_eV_per_atom": -0.126, "structure_is_from": "the Materials Project"}, {"formula": "Mg5Pd2", "space_group": "P6_3/mmc", "share_of_atoms": 0.306, "formation_energy_eV_per_atom": -0.468, "structure_is_from": "the Materials Project"}, {"formula": "Mg8PdCu3", "space_group": "P2", "share_of_atoms": 0.15, "formation_energy_eV_per_atom": -0.213, "structure_is_by_analogy": true}], "energy_above_that_mixture_meV_per_atom": 52}, "structure": {"cell": {"a": 3.133, "c": 15.601}, "sites": [["Mg", "1a", 0, 0, 0], ["Mg", "2g", 0, 0, 0.199], ["Mg", "2g", 0, 0, 0.399], ["Pd", "1d", 0.5, 0.5, 0.5], ["Cu", "2h", 0.5, 0.5, 0.0993], ["Cu", "2h", 0.5, 0.5, 0.2981]], "relaxed_in": "r²SCAN", "before_relaxation": {"source": "a calculated one from the Alexandria database", "space_group": "P4/mmm", "cell": {"a": 3.164, "c": 15.762}, "sites": [["Mg", "1a", 0, 0, 0], ["Mg", "2g", 0, 0, 0.1982], ["Mg", "2g", 0, 0, 0.399], ["Pd", "1d", 0.5, 0.5, 0.5], ["Cu", "2h", 0.5, 0.5, 0.0988], ["Cu", "2h", 0.5, 0.5, 0.2972]]}}, "notes_on_the_results": {"notes": ["No lower state came from starting with parallel spins."]}, "run_times": {"relaxation_and_ground_state": ["The learned potential PET-MAD, first guess at the structure, which DFT may not use (10 atoms): 15 s on 4 vCPUs (AMD EPYC).", "r²SCAN single point, 5 runs (10 atoms): from 10 s (256 k-points, light settings) to 21 s (576 k-points) on 4 vCPUs (AMD EPYC), summing to 74 s.", "r²SCAN relaxation, 2 runs (10 atoms, 5 steps): 11 s (288 k-points) and 14 s (576 k-points) on 16 vCPUs (AMD EPYC).", "r²SCAN single point with band energies (10 atoms, 324 k-points, bands at 162 k-points): 9 s on 16 vCPUs (AMD EPYC).", "Together these used 15 vCPU-minutes."]}}